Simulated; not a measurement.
{"formula": "Cr4ZnGaC2", "space_group": "P-6m2", "property": "magnetic moments under pressure", "method": {"name": "r²SCAN, from cells of slightly less and more volume with the shape and atoms relaxed, at 0 K", "program": "dft", "known_error": "In our tests of r²SCAN on three strongly magnetic metals, the net moment's fall with pressure was within 12% of the measured one in two of them, but three times too small in YFe₂, and in 29 crystals whose d ln m/d ln V was 1 or more, another meta-GGA found no magnetic order in half, and typically differed by a factor of two in the rest."}, "notes": ["r²SCAN can give V, Cr or Mn moments that are too large, or that the real metal lacks, and may then make it far too soft. In one test, on ten metals in which a third or more of the atoms were of those elements and had at least 1 μB, three bulk moduli were 24 to 43% below the measured ones, and the rest within 18%.", "The remaining notes are on the crystal's structure and ground state.", "r²SCAN puts the magnetic metals Cr, Fe and Co too low in energy beside many of their compounds, so one that has been made can seem unstable, most of all where that element is among its competing phases.", "r²SCAN can give a metal moments that are too large, or that the real one lacks, and can choose the wrong order."], "caution": "The crystal's structure or ground state is in some doubt; see the notes after the results.", "structure": {"cell": {"a": 2.955, "c": 12.641}, "sites": [["Cr", "2g", 0, 0, 0.3347], ["Cr", "2h", "1/3", "2/3", 0.1701], ["Zn", "1a", 0, 0, 0], ["Ga", "1d", "1/3", "2/3", 0.5], ["C", "2i", "2/3", "1/3", 0.2526]], "relaxed_in": "r²SCAN", "starting_structure": "a calculated one, made by putting other elements into a structure from the Materials Project or the Crystallography Open Database and relaxing it with the learned potential PET-OMat"}, "values": {"log_moment_slope_with_log_volume": 1.17, "hydrostatic_bulk_modulus_GPa": 134}, "ground_state": {"method": "r²SCAN", "program": "dft", "energy_above_hull_meV_per_atom": 39, "magnetic_order": "ferrimagnetic", "kind_of_order_is_decided_in_this_method": false}, "notes_on_the_results": {"notes": ["With 2% less and more volume (steps of 0.02 in ln V), and the shape and atoms relaxed, in the same magnetic order, the pressure changes by +2.77 and −2.58 GPa, which is a bulk modulus of 134 GPa. Each 1% of volume changes a by 0.32% and c by 0.36%.", "The integral of the spin density's size, which is 1.24 μB per atom, changes by −2.45% when squeezed and by +2.25% when stretched, so d ln m/d ln V is 1.17. The net moment changes by +0.005 and −0.002 μB per formula unit.", "The remaining notes are on the crystal's structure and ground state.", "The magnetic order is undecided, since the lowest states are too close to rank with confidence."]}, "run_times": {"this_property": ["r²SCAN relaxation in a fixed cell, 5 runs (8 atoms, 1,156 k-points, spin-polarised): from 21 s (4 steps) to 25 s (3 steps) on 16 vCPUs (AMD EPYC), summing to 1.9 min."]}}